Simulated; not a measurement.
{"material": "amorphous SiO₂/largely crystalline HfO₂ with an oxide layer of 75% Th and 25% Ba", "family": "dipole layers between amorphous silica and largely crystalline hafnia", "design": {"dopant": "Th", "codopant": "Ba", "share": 25}, "added_cations_1e14_per_cm2": {"Ba": 1.81, "Th": 5.44}, "method": "Learned potentials made this structure. NEP89 quenched the two films, and PET-MAD relaxed them, and then, with every mass set to 25 u, melted the middle of the stack at 5000 K, held it at 3200 K for 4.5 ps, cooled it to 1400 K in 9 ps and then to 100 K, and relaxed it. r²SCAN at 500 eV (PAW, Γ point, dipole correction) then relaxed it for up to 12 steps, towards 0.12 eV/Å. Atoms tagged 0 stayed where the potentials put them, and those tagged 2 moved as one body. The undoped stacks' and crystalline oxides' values were calculated beforehand in the DFT code, with the same PAW files. A threshold shift is the vacuum step of a blank, which is the same stack with a layer of HfO₂, less this stack's.", "check_against_measurements": "This method missed its check: for six elements, differences between mean shifts were 0.32 V off, where 0.25 was allowed and predicting no change gives 0.44. That supports a large change's direction, and not its size. The other quantities are unchecked. No measured shift was compared for Ba. No measured shift was compared for Th.", "limits": "There is no silicon channel, gate metal or fixed charge, and the layer was put at the interface by hand. The potentials have no explicit long-range electrostatics. PET-MAD's energies favour large dipoles more than r²SCAN's do, so it probably exaggerates differences between layers. The slab's free faces can set its gap. The melt's height is fixed by an assumed volume for each oxide, which the added thickness mostly repeats.", "note": "This is one small glass. Its step scatters from glass to glass by 0.6 to 1.2 V, depending on the layer, so only the mean of many is a prediction. A state's shares are as the DFT code divides it among the atoms, and another division would give other shares.", "zero_of_the_shifts": "The blank only adds HfO₂ to HfO₂, which should shift nothing, yet its vacuum step lies 0.26 ± 0.05 V from that of the stack with no layer, for an unknown cause. So the zero of these shifts is unsure by about that much, and those from the blank were mostly more negative than the measured ones.", "threshold_shift_of_all_cells_V": {"mean": -0.793, "standard_error": 0.072, "cells": 128, "mean_from_the_stack_with_no_layer": -0.529}, "r2SCAN": {"vacuum_step_hafnia_less_silica_eV": 0.854, "slab_gap_eV": 3.595, "highest_filled_state_shares": {"O": 0.95, "Si": 0.0, "Hf": 0.05, "Th": 0.0, "Ba": 0.0}, "lowest_empty_state_shares": {"O": 0.72, "Si": 0.24, "Hf": 0.0, "Th": 0.02, "Ba": 0.02}, "threshold_shift_V": -2.25, "largest_force_left_eV_per_angstrom": 0.156, "dopants": {"Ba": {"effective_coordination_number": 5.35, "oxygen_bond_angstrom": 2.692, "share_of_its_oxygens_on_Si": 0.64, "share_of_its_oxygens_on_Hf": 0.36}, "Th": {"effective_coordination_number": 5.82, "oxygen_bond_angstrom": 2.35, "share_of_its_oxygens_on_Si": 0.57, "share_of_its_oxygens_on_Hf": 0.47}}, "Si_O_Si_bridges": 40, "oxygens_on_one_Si": 16, "O_O_bonds": 0}, "structure_from_the_learned_potentials": {"cell_angstrom": [10.5, 10.5, 30.0], "elements": "O O Si O Si O O O O O Si Si O O O O O O O Si O O Si O O O O O Si O O O O Si O Si O Si O O Si O O O Si O O O Si O Si Si Si Si Si O O O O O O O O O Si Si Si Si O Si O Si O O O Hf O O O O O O O Hf Hf O O O O O Hf Hf O O O O O O Hf Hf O O Hf O Hf O O Hf Hf O Hf Hf O O Hf O Hf O O Hf O O O O O O Hf O Hf O O Hf O O O Hf O Hf Hf O O Hf Hf O O O O Th Ba O O Th O O O O O Th O O Th Th Th O Ba O", "tags": "1110110010000111110001001100101010111010100110110100000000110000011111112122121211122221112122111121111112211221122212222121222211221112112221121111111111111111111111", "positions_angstrom": [[2.854, 3.484, 11.977], [10.317, 4.15, 9.734], [1.208, 0.671, 9.449], [2.556, 7.418, 8.902], [9.751, 3.62, 11.198], [7.74, 4.592, 14.658], [2.048, 0.667, 8.075], [3.734, 3.728, 6.141], [1.38, 9.646, 9.969], [0.396, 8.59, 7.857], [4.088, 7.032, 8.551], [5.14, 9.681, 7.022], [4.251, 5.845, 7.464], [1.783, 1.602, 10.588], [8.352, 10.317, 14.381], [5.157, 4.464, 14.89], [0.386, 7.425, 10.387], [9.766, 7.225, 12.981], [7.866, 5.01, 7.752], [4.957, 4.532, 6.825], [5.914, 10.472, 8.224], [8.037, 0.068, 9.707], [1.022, 4.642, 8.715], [4.654, 8.32, 7.761], [8.871, 2.286, 10.858], [4.83, 8.309, 12.252], [7.579, 8.41, 8.053], [7.849, 2.363, 8.491], [10.475, 1.858, 16.034], [9.134, 9.117, 5.98], [6.896, 7.23, 16.251], [1.551, 3.405, 7.803], [6.841, 4.251, 10.101], [1.189, 8.236, 9.205], [6.413, 8.786, 10.335], [0.573, 7.184, 12.018], [1.016, 5.57, 12.029], [7.139, 3.821, 8.571], [3.581, 5.925, 12.047], [9.204, 5.132, 5.609], [2.453, 4.954, 11.451], [6.347, 9.361, 5.947], [3.873, 10.435, 6.349], [2.253, 4.937, 9.783], [4.526, 9.731, 13.122], [7.524, 7.031, 5.866], [6.309, 3.839, 12.576], [10.227, 1.098, 8.92], [2.306, 0.413, 6.491], [5.927, 10.342, 13.592], [7.704, 5.474, 6.203], [7.001, 9.549, 9.047], [0.225, 5.644, 5.997], [2.143, 3.384, 6.261], [7.676, 8.526, 6.427], [5.615, 3.677, 8.042], [6.231, 4.824, 5.797], [2.024, 1.841, 5.758], [4.904, 6.759, 9.89], [8.711, 4.758, 11.803], [0.423, 7.21, 5.541], [0.58, 5.734, 7.59], [1.295, 9.807, 5.825], [1.266, 4.502, 5.432], [0.193, 8.676, 6.265], [5.674, 7.554, 11.081], [7.095, 4.858, 11.591], [8.783, 1.468, 9.482], [6.639, 6.41, 11.72], [6.464, 3.676, 14.247], [6.672, 2.094, 14.55], [6.93, 0.475, 14.718], [9.202, 6.963, 22.733], [0.426, 3.28, 15.328], [7.453, 9.716, 24.507], [5.705, 8.427, 24.127], [1.114, 8.578, 16.299], [2.207, 4.443, 22.544], [3.927, 8.252, 20.437], [3.956, 2.033, 24.566], [9.045, 8.853, 17.15], [1.01, 1.879, 17.323], [9.936, 6.651, 15.783], [9.209, 3.184, 24.131], [0.454, 0.599, 23.033], [5.71, 4.435, 22.547], [0.458, 2.033, 24.56], [6.6, 3.668, 17.051], [0.496, 0.343, 20.937], [9.271, 0.916, 19.106], [9.203, 8.428, 24.126], [0.68, 1.652, 19.336], [3.95, 9.717, 24.501], [7.454, 7.275, 24.554], [6.543, 10.499, 16.257], [8.959, 1.845, 16.516], [4.052, 6.124, 16.551], [7.485, 8.82, 19.439], [7.454, 5.844, 23.027], [6.943, 8.811, 17.405], [7.297, 0.31, 20.981], [3.948, 5.506, 20.708], [5.636, 9.524, 20.33], [0.552, 5.787, 20.943], [2.067, 9.223, 20.325], [3.952, 7.277, 24.553], [3.954, 4.472, 24.499], [2.025, 4.538, 20.348], [0.08, 7.665, 17.903], [0.45, 9.718, 24.498], [3.953, 5.846, 23.027], [3.866, 6.814, 18.814], [7.5, 5.851, 20.951], [7.458, 2.031, 24.568], [3.955, 0.599, 23.039], [0.456, 4.474, 24.495], [5.973, 4.651, 20.344], [5.708, 9.686, 22.549], [2.205, 6.966, 22.729], [5.709, 3.181, 24.134], [2.207, 1.713, 22.745], [1.678, 8.003, 12.877], [5.704, 6.96, 22.737], [0.102, 3.211, 12.49], [2.202, 9.689, 22.543], [9.207, 4.438, 22.544], [2.207, 3.185, 24.129], [5.708, 1.71, 22.752], [4.013, 1.602, 19.355], [5.602, 0.346, 18.797], [9.205, 1.714, 22.747], [7.456, 0.596, 23.04], [2.273, 0.178, 18.999], [5.413, 2.847, 19.851], [4.038, 0.292, 20.942], [2.203, 8.429, 24.123], [5.118, 8.336, 18.187], [9.248, 5.031, 20.171], [0.454, 5.848, 23.022], [7.459, 4.472, 24.502], [9.198, 9.689, 22.547], [9.024, 9.896, 20.385], [5.995, 5.5, 16.598], [0.455, 7.278, 24.549], [0.493, 0.685, 14.97], [3.808, 2.271, 17.475], [3.675, 0.362, 12.343], [1.785, 1.734, 13.09], [4.41, 2.088, 10.499], [0.028, 8.646, 19.744], [2.975, 2.228, 14.756], [3.36, 6.832, 14.082], [9.591, 6.094, 18.579], [2.08, 7.795, 18.727], [1.91, 5.405, 14.768], [2.427, 2.59, 20.126], [0.142, 3.524, 19.795], [2.75, 3.828, 16.344], [7.804, 3.708, 19.613], [5.648, 5.67, 18.644], [7.331, 2.03, 18.143], [9.951, 5.126, 14.313], [9.944, 8.856, 14.931], [2.526, 5.071, 18.485], [3.064, 10.326, 16.521], [3.768, 9.071, 14.39]]}, "structure_after_r2SCAN": {"cell_angstrom": [10.5, 10.5, 30.0], "elements": "O O Si O Si O O O O O Si Si O O O O O O O Si O O Si O O O O O Si O O O O Si O Si O Si O O Si O O O Si O O O Si O Si Si Si Si Si O O O O O O O O O Si Si Si Si O Si O Si O O O Hf O O O O O O O Hf Hf O O O O O Hf Hf O O O O O O Hf Hf O O Hf O Hf O O Hf Hf O Hf Hf O O Hf O Hf O O Hf O O O O O O Hf O Hf O O Hf O O O Hf O Hf Hf O O Hf Hf O O O O Th Ba O O Th O O O O O Th O O Th Th Th O Ba O", "tags": "1110110010000111110001001100101010111010100110110100000000110000011111112122121211122221112122111121111112211221122212222121222211221112112221121111111111111111111111", "positions_angstrom": [[2.888, 3.61, 11.946], [10.285, 4.135, 9.665], [1.187, 0.674, 9.429], [2.556, 7.418, 8.902], [9.764, 3.595, 11.135], [7.729, 4.691, 14.433], [2.048, 0.667, 8.075], [3.734, 3.728, 6.141], [1.363, 9.652, 9.967], [0.396, 8.59, 7.857], [4.088, 7.032, 8.551], [5.14, 9.681, 7.022], [4.251, 5.845, 7.464], [1.725, 1.672, 10.516], [8.613, 10.37, 13.851], [5.259, 4.199, 14.875], [0.286, 7.404, 10.27], [9.592, 7.17, 12.815], [7.866, 5.01, 7.752], [4.957, 4.532, 6.825], [5.914, 10.472, 8.224], [8.041, 0.058, 9.696], [1.022, 4.642, 8.715], [4.654, 8.32, 7.761], [8.887, 2.252, 10.838], [4.833, 8.355, 12.139], [7.579, 8.41, 8.053], [7.849, 2.363, 8.491], [10.736, 1.806, 15.77], [9.134, 9.117, 5.98], [7.314, 7.218, 15.962], [1.551, 3.405, 7.803], [6.839, 4.279, 10.071], [1.189, 8.236, 9.205], [6.446, 8.73, 10.295], [0.411, 7.199, 11.894], [0.952, 5.628, 11.98], [7.139, 3.821, 8.571], [3.459, 6.157, 12.068], [9.204, 5.132, 5.609], [2.453, 5.085, 11.476], [6.347, 9.361, 5.947], [3.873, 10.435, 6.349], [2.232, 4.975, 9.784], [4.645, 9.879, 12.8], [7.524, 7.031, 5.866], [6.291, 3.798, 12.464], [10.21, 1.068, 8.854], [2.306, 0.413, 6.491], [6.098, 10.37, 13.265], [7.704, 5.474, 6.203], [7.001, 9.549, 9.047], [0.225, 5.644, 5.997], [2.143, 3.384, 6.261], [7.676, 8.526, 6.427], [5.615, 3.677, 8.042], [6.231, 4.824, 5.797], [2.024, 1.841, 5.758], [4.925, 6.709, 9.859], [8.73, 4.729, 11.738], [0.423, 7.21, 5.541], [0.58, 5.734, 7.59], [1.295, 9.807, 5.825], [1.266, 4.502, 5.432], [0.193, 8.676, 6.265], [5.679, 7.522, 11.053], [7.118, 4.861, 11.568], [8.784, 1.448, 9.462], [6.648, 6.399, 11.712], [6.562, 3.593, 14.105], [6.953, 2.05, 14.321], [7.196, 0.428, 14.336], [9.578, 7.05, 22.336], [0.673, 3.17, 14.966], [7.828, 9.803, 24.11], [6.08, 8.514, 23.73], [1.643, 8.323, 15.667], [2.582, 4.53, 22.147], [4.24, 8.337, 20.056], [4.332, 2.12, 24.169], [9.514, 8.942, 16.776], [1.316, 1.9, 17.007], [10.182, 6.695, 15.52], [9.584, 3.272, 23.734], [0.829, 0.686, 22.636], [6.086, 4.522, 22.15], [0.834, 2.12, 24.163], [7.07, 3.784, 16.83], [0.864, 0.388, 20.56], [9.654, 1.014, 18.771], [9.578, 8.515, 23.729], [1.054, 1.742, 19.016], [4.325, 9.804, 24.104], [7.829, 7.363, 24.157], [6.882, 10.359, 15.843], [9.219, 1.826, 16.21], [4.377, 6.35, 16.127], [7.892, 8.899, 19.071], [7.83, 5.931, 22.63], [7.363, 8.8, 17.071], [7.668, 0.405, 20.557], [4.31, 5.613, 20.327], [5.991, 9.599, 19.924], [0.932, 5.9, 20.552], [2.384, 9.291, 19.943], [4.327, 7.365, 24.156], [4.33, 4.56, 24.102], [2.393, 4.634, 19.974], [0.488, 7.654, 17.468], [0.825, 9.806, 24.101], [4.328, 5.933, 22.63], [4.218, 6.919, 18.462], [7.868, 5.986, 20.547], [7.834, 2.118, 24.171], [4.33, 0.686, 22.642], [0.831, 4.561, 24.098], [6.349, 4.76, 19.97], [6.084, 9.773, 22.152], [2.58, 7.053, 22.332], [6.084, 3.268, 23.737], [2.582, 1.8, 22.348], [1.381, 8.193, 12.731], [6.079, 7.047, 22.34], [0.17, 3.224, 12.383], [2.577, 9.776, 22.146], [9.582, 4.525, 22.147], [2.583, 3.272, 23.732], [6.083, 1.797, 22.355], [4.379, 1.716, 19.048], [5.922, 0.444, 18.404], [9.58, 1.801, 22.35], [7.831, 0.684, 22.643], [2.636, 0.283, 18.684], [5.792, 2.944, 19.516], [4.441, 0.373, 20.569], [2.579, 8.517, 23.726], [5.559, 8.417, 17.921], [9.622, 5.118, 19.832], [0.829, 5.935, 22.625], [7.834, 4.559, 24.105], [9.574, 9.776, 22.15], [9.41, 9.961, 20.012], [6.327, 5.52, 16.237], [0.83, 7.365, 24.152], [0.72, 0.583, 14.757], [4.156, 2.355, 17.172], [3.898, 0.492, 11.908], [1.914, 1.732, 12.954], [4.396, 2.366, 10.318], [0.393, 8.701, 19.314], [3.229, 2.138, 14.526], [3.139, 7.208, 14.197], [9.995, 6.139, 18.208], [2.462, 7.944, 18.246], [1.985, 5.397, 14.624], [2.79, 2.694, 19.79], [0.515, 3.624, 19.426], [3.079, 3.858, 16.01], [8.174, 3.777, 19.36], [5.954, 5.738, 18.248], [7.685, 2.083, 17.936], [10.08, 5.06, 14.192], [10.142, 8.864, 14.539], [2.881, 5.183, 18.108], [3.503, 10.449, 16.298], [3.713, 9.458, 14.041]]}, "run_times": ["melt and quench of 2 cells with the learned potential PET-MAD, 64 runs (166 atoms): 2,287 to 4,981 s each on 4 vCPUs (AMD EPYC, Intel Xeon).", "r²SCAN relaxation, 128 runs (166 atoms): 161 to 1,592 s each on 16 vCPUs (AMD EPYC, Intel Xeon).", "HSE06 single point, 4 runs (166 atoms): 442 to 631 s each on 16 vCPUs (AMD EPYC)."]}